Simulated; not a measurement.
{"material": "amorphous In₄₀Zn₄₀Ga₁₀Sn₁₀ oxide", "nominal_atomic_percent": {"Ga": 4.26, "In": 17.02, "O": 57.45, "Sn": 4.26, "Zn": 17.02}, "how_its_cells_were_made": "The learned potential PET-MAD-S 1.6 cooled 6 melts of about 101 atoms (starting temperature 2800 to 3200 K) at 61 to 71 K/ps, with its pressure corrected to DFT's, to 45% of their starting temperature, and then to 300 K in a few ps. VASP, in r²SCAN+rVV10 without spin, then relaxed each glass's atoms and volume at 0 K. Springs kept the hot anions from pairing. So fast a quench leaves more disorder than a real glass has, and the composition may really crystallise or unmix.", "cell": "Number 5 of 6. One cell's values scatter about the glass's.", "atoms_in_the_cell": {"Ga": 5, "In": 17, "O": 58, "Sn": 4, "Zn": 17}, "structure": {"method": "A learned potential's quench, last relaxed in r²SCAN+rVV10 by our DFT code.", "cubic_cell_side_angstrom": 10.812, "positions_angstrom": {"Ga": [[7.55, 6.44, 3.71], [9.95, 3.51, 3.43], [2.9, 7.25, 4.41], [7.87, 4.06, 8.94], [10.68, 10.0, 8.63]], "In": [[1.39, 5.9, 1.63], [8.06, 9.02, 4.95], [7.26, 3.39, 1.4], [8.53, 0.72, 10.49], [10.63, 3.5, 6.9], [5.58, 2.39, 9.69], [4.84, 5.79, 2.16], [2.99, 4.27, 4.77], [3.51, 3.08, 1.83], [5.21, 5.53, 7.01], [10.52, 3.79, 0.05], [10.15, 6.56, 8.96], [2.07, 4.9, 8.45], [2.63, 10.01, 6.2], [7.68, 1.02, 7.13], [7.58, 8.6, 8.44], [0.53, 9.31, 3.37]], "O": [[8.49, 7.35, 10.03], [8.89, 10.41, 8.73], [7.11, 9.82, 6.63], [9.08, 6.99, 4.71], [1.76, 5.75, 3.71], [9.67, 2.07, 0.72], [1.42, 10.51, 1.86], [5.59, 9.42, 1.59], [3.69, 6.11, 5.6], [4.78, 3.64, 6.12], [6.98, 5.31, 5.25], [9.71, 10.02, 4.39], [9.09, 4.83, 7.84], [10.29, 1.7, 3.52], [0.66, 7.94, 1.6], [6.41, 7.87, 4.3], [0.18, 8.5, 9.76], [8.36, 4.47, 10.69], [9.08, 10.07, 1.04], [4.03, 9.11, 7.44], [3.87, 8.89, 4.85], [3.47, 3.12, 8.94], [6.05, 9.51, 9.61], [0.71, 9.67, 7.08], [0.84, 0.17, 9.94], [3.8, 5.92, 8.58], [3.29, 9.06, 10.29], [6.97, 1.82, 5.32], [10.52, 4.62, 2.04], [4.0, 0.91, 10.42], [5.6, 6.57, 0.31], [5.39, 1.15, 7.98], [6.94, 5.37, 2.31], [8.23, 7.63, 2.13], [6.5, 7.16, 7.27], [6.09, 4.34, 8.71], [1.17, 7.94, 4.85], [8.08, 3.11, 3.24], [6.74, 1.44, 0.54], [3.16, 5.06, 1.0], [10.26, 4.34, 5.03], [4.71, 4.11, 3.41], [7.08, 10.56, 3.63], [2.13, 2.89, 3.44], [3.91, 0.91, 5.5], [0.69, 6.03, 7.37], [0.69, 5.57, 10.29], [7.8, 2.18, 8.92], [1.49, 10.78, 4.63], [9.73, 1.62, 6.66], [4.4, 1.26, 2.74], [2.05, 3.41, 6.57], [0.64, 3.15, 8.93], [2.69, 0.71, 8.0], [1.7, 2.5, 0.68], [9.27, 7.74, 7.36], [5.27, 3.63, 0.56], [3.66, 7.4, 2.67]], "Sn": [[3.78, 2.21, 7.04], [1.51, 9.33, 0.25], [2.07, 1.78, 9.67], [4.35, 10.33, 8.92]], "Zn": [[5.56, 0.8, 4.38], [0.03, 6.12, 4.54], [5.39, 8.42, 6.17], [4.66, 5.2, 10.11], [4.96, 8.81, 3.25], [5.17, 0.43, 1.21], [0.28, 7.85, 6.59], [9.54, 8.22, 0.71], [0.35, 1.34, 1.78], [5.05, 8.33, 0.08], [8.25, 6.17, 6.47], [7.54, 6.38, 0.65], [2.74, 1.12, 3.81], [10.66, 0.7, 5.32], [8.34, 1.21, 3.79], [7.5, 9.48, 2.01], [6.37, 3.61, 4.66]]}}, "density": {"method": "The volume that VASP's r²SCAN+rVV10 gave after the learned potential's quench.", "known_error": "It was 4% from the measured density (root mean square) in 45 oxide glasses and dense films.", "g_per_cm3": 6.33}, "thermal_conductivity": {"method": "Calculated by the harmonic theory of Allen and Feldman, in r²SCAN+rVV10 without spin, by our plane-wave PAW DFT code. That relaxed the cell's atoms again at its volume, to 0.003 eV/Å, and found its force constants by perturbation theory, at 500 eV and Γ. They were interpolated to 4×4×4 wavevectors, with the long-ranged forces of the Born charges. A mode's diffusivity sums its couplings to the others by the heat flux, and we gave that sum's delta function a Gaussian's standard deviation of 0.99 meV, which is four spacings of the lower half of the modes. The modes have Bose–Einstein statistics, and the structure is frozen at every temperature. Anharmonicity, the long free paths of sound waves, any electrons' heat and a film's interfaces are left out.", "known_error": "It usually reads low, and it failed its check on films. For about 55 bulk oxide glasses at room temperature, it gave a median 0.8 of the measured value, and 0.65 to 1.1 for eight in ten. About a quarter of those were measured as diffusivities, which we multiplied by our own heat capacities. For 19 oxide and nitride films the median was 0.8 too, but that range was 0.5 to 1.6, and it predicted the changes between one laboratory's films no better than assuming none. In–Zn and In–Ga–Zn oxides read 0.45 to 0.75, and no oxide of Hf or Zr could be checked. Other temperatures are nearly unchecked, and the cold values can be much lower still, as Si₃N₄'s was at 100 K.", "at_300_k_w_per_m_k": 0.809, "along_x_y_and_z_at_300_k_w_per_m_k": [0.792, 0.815, 0.819], "by_temperature_w_per_m_k": {"100 K": 0.453, "150 K": 0.596, "200 K": 0.695, "250 K": 0.763, "300 K": 0.809, "400 K": 0.864, "500 K": 0.894, "600 K": 0.911}}, "dielectric_response": {"method": "Perturbation theory in r²SCAN+rVV10 by our DFT code, on a shifted 2×2×2 mesh, with the ions' part from the harmonic modes at Γ. One soft mode can dominate that part in a cell.", "known_error": "These weren't themselves checked against measurements. In 356 oxide cells both constants were a median 2% above those of a method in VASP, whose static constant erred by about 25% against measured oxides. That one was 1.6 to 1.8 times too high for five of nine films with much La or Zr, and only 0.4 to 0.6 of the four highest measured constants, those of Nb₂O₅, SrTa₂O₆, LaLuO₃ and a bismuth borate.", "electronic_dielectric_constant": 4.35, "static_dielectric_constant": 14.1, "mean_born_charges_e": {"Ga": 2.89, "In": 3.27, "O": -2.1, "Sn": 3.88, "Zn": 2.15}}, "run_times": ["r²SCAN+rVV10 relaxation, perturbation theory with a field and Allen–Feldman sums in our DFT code (101 atoms): 1,162 s on 16 vCPUs (AMD EPYC)."]}